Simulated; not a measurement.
{"formula": "YSc2InC", "space_group": "P4/mmm", "property": "Bader charges", "method": {"name": "r²SCAN, with Bader's analysis of the density", "program": "our DFT code", "known_error": "In our tests on over 100 crystals, our DFT code's and VASP's mean charges of an element differed by 0.01 e in the median, and by about 0.3 e at most, in perchlorates, where our DFT code's match a calculation with all the electrons."}, "notes": ["A Bader charge is not an oxidation state: in a salt it's usually smaller, and in an alloy it also counts how the atoms share the space.", "Our own script averages the atoms' charges, and gives any maximum of the density on a bond between two like atoms of a non-metal or metalloid to those atoms.", "Electrons between the atoms, as in an electride, count as an atom's unless the density has a maximum there."], "caution": "The crystal's structure or ground state is in some doubt; see the notes after the results.", "structure": {"cell": {"a": 4.587, "c": 4.862}, "sites": [["Y", "1a", 0, 0, 0], ["Sc", "2e", 0, 0.5, 0.5], ["In", "1c", 0.5, 0.5, 0], ["C", "1b", 0, 0, 0.5]], "relaxed_in": "r²SCAN", "starting_structure": "a calculated one from the Alexandria database"}, "values": {"mean_charges_e": {"Y": 1.62, "Sc": 1.54, "In": -2.3, "C": -2.39}, "mean_basin_volumes_Å3": {"Y": 15.9, "Sc": 12.6, "In": 42.4, "C": 18.9}}, "ground_state": {"method": "r²SCAN", "program": "our DFT code", "energy_above_hull_meV_per_atom": 27, "magnetic_order": "none"}, "notes_on_the_results": {"notes": ["The remaining notes are on the crystal's structure and ground state.", "The ground state's bands, in r²SCAN, touch or overlap only slightly, and that functional can close a real gap."]}, "run_times": {"this_property": ["Our DFT code, r²SCAN single point with Bader charges (5 atoms, 864 k-points): 11 s on 4 vCPUs (AMD EPYC)."]}}